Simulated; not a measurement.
{"formula": "Y3PtZn3Ge2", "space_group": "P-62m", "property": "electric field gradients and quadrupole couplings", "method": {"name": "r²SCAN", "program": "dft", "known_error": "These runs use's own PAW data, which differ from the ground state's."}, "notes": ["The gradients are for atoms at rest. Vzz is the tensor's principal value of largest size. A coupling is the size of eQVzz/h, for the isotope's tabulated quadrupole moment Q (Stone, IAEA, INDC(NDS)-0833, 2021).", "Spin–orbit coupling is left out, which can move the gradients at and beside Pt. In our tests it moved some heavy elements' by next to nothing, and Bi's in Bi₂Se₃ by over half.", "We haven't compared a gradient at Pt with measurement, so the known error doesn't cover it."], "caution": "Some of these results are doubtful; see the notes after them.", "values": {"sites": {"Y": {"Vzz_1e21_V_per_m2": 1.8, "asymmetry": 0.78}, "Pt": {"Vzz_1e21_V_per_m2": 3.95, "asymmetry": 0.0, "Vzz_axis": "along c"}, "Zn": {"Vzz_1e21_V_per_m2": -5.0, "asymmetry": 0.56, "isotope": "67Zn", "quadrupole_coupling_size_MHz": 14.8, "highest_NQR_line_MHz": 4.2}, "Ge": {"Vzz_1e21_V_per_m2": -9.02, "asymmetry": 0.0, "isotope": "73Ge", "quadrupole_coupling_size_MHz": 42.8, "highest_NQR_line_MHz": 7.13}}}, "structure": {"cell": {"a": 6.961, "c": 4.207}, "sites": [["Y", "3f", 0.4129, 0, 0], ["Pt", "1a", 0, 0, 0], ["Zn", "3g", 0.7653, 0, 0.5], ["Ge", "2d", "1/3", "2/3", 0.5]], "relaxed_in": "r²SCAN", "starting_structure": "a guess, made by putting other elements into another crystal's structure, and relaxing or resizing it with learned potentials"}, "ground_state": {"method": "r²SCAN", "program": "dft", "energy_above_hull_meV_per_atom": 0, "magnetic_order": "none"}, "notes_on_the_results": {"notes": ["By Löwdin's projections in the DFT code, Pt's d orbitals hold 9.15 electrons, and dxy + dx²−y² − (dxz + dyz)/2 − dz² is −0.01, with z along the axis of Vzz. These counts move charge from anions to cations, so they compare only between sites with like neighbours, and to about 0.03 electron. A positive imbalance makes Vzz more positive, but uneven p orbitals, which aren't counted, often outweigh it.", "The gradient at Pt is what is left of large parts that cancel.", "At Y, Zn and Ge, a coarser mesh of k-points may change the gradient by up to a quarter, or by 0.04 × 10²¹ V/m² where it is small."]}, "run_times": {"this_property": ["r²SCAN single point with electric field gradients (9 atoms, 2,880 k-points): 2.8 min on 4 vCPUs (Intel Xeon).", "r²SCAN single point with electric field gradients on a coarser k-mesh as a check (9 atoms, 1,215 k-points): 74 s on 4 vCPUs (Intel Xeon).", "r²SCAN single point (9 atoms, 588 k-points): 27 s on 4 vCPUs (AMD EPYC).", "Together these used 18 vCPU-minutes."]}}